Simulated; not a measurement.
{"formula": "PdCuAu4", "space_group": "C2/m", "property": "electric field gradients and quadrupole couplings", "method": {"name": "r²SCAN", "program": "our DFT code", "known_error": "These runs use's own PAW data, which differ from the ground state's."}, "notes": ["The gradients are for atoms at rest. Vzz is the tensor's principal value of largest size. A coupling is the size of eQVzz/h, for the isotope's tabulated quadrupole moment Q (Stone, IAEA, INDC(NDS)-0833, 2021). A site's number counts its element's sites in the structure's order.", "Spin–orbit coupling is left out, which can move the gradients at and beside Au. In our tests it moved some heavy elements' by next to nothing, and Bi's in Bi₂Se₃ by over half."], "caution": "Some of these results are doubtful; see the notes after them.", "structure": {"cell": {"a": 7.436, "b": 4.761, "c": 5.593, "beta": 98.81}, "sites": [["Pd", "2a", 0, 0, 0], ["Cu", "2c", 0, 0, 0.5], ["Au", "4i", 0.3291, 0, 0.836], ["Au", "4i", 0.3318, 0, 0.3424]], "relaxed_in": "r²SCAN", "starting_structure": "a calculated one from the Alexandria database"}, "values": {"sites": {"Pd": {"Vzz_1e21_V_per_m2": 1.12, "asymmetry": 0.86, "isotope": "105Pd", "quadrupole_coupling_size_MHz": 17.9, "highest_NQR_line_MHz": 4.84}, "Cu": {"Vzz_1e21_V_per_m2": -0.67, "asymmetry": 0.9, "isotope": "63Cu", "quadrupole_coupling_size_MHz": 3.56, "highest_NQR_line_MHz": 2.0}, "Au1": {"Vzz_1e21_V_per_m2": -1.16, "asymmetry": 0.71, "Vzz_axis": "at 73° to its shortest bond (to Pd)", "isotope": "197Au", "quadrupole_coupling_size_MHz": 15.4, "highest_NQR_line_MHz": 8.32}, "Au2": {"Vzz_1e21_V_per_m2": -6.72, "asymmetry": 0.03, "Vzz_axis": "at 73° to its shortest bond (to Cu)", "isotope": "197Au", "quadrupole_coupling_size_MHz": 88.9, "highest_NQR_line_MHz": 44.5}}}, "ground_state": {"method": "r²SCAN", "program": "our DFT code", "energy_above_hull_meV_per_atom": 43, "magnetic_order": "none"}, "notes_on_the_results": {"notes": ["At Au1, a coarser mesh of k-points changes the gradient by 5%.", "By Löwdin's projections in our DFT code, Au1's d orbitals hold 9.75 electrons, and dxy + dx²−y² − (dxz + dyz)/2 − dz² is 0.00, with z along the axis of Vzz; Au2's d orbitals hold 9.76 electrons, and dxy + dx²−y² − (dxz + dyz)/2 − dz² is +0.02, with z along the axis of Vzz. These counts move charge from anions to cations, so they compare only between sites with like neighbours, and to about 0.03 electron. A positive imbalance makes Vzz more positive, but uneven p orbitals, which aren't counted, often outweigh it.", "The gradient at Pd is what is left of large parts that cancel. In our repeats of gradients over 0.3 × 10²¹ V/m² that passed our other checks, our DFT code's and VASP's sizes differed by over a quarter at 3 of 36 sites of Pd.", "The gradient at Au1 and Au2 is less sure than the known error says. Those of linear gold(I) were 11 to 38% too small, and those of square-planar gold(III) up to 1.9 mm/s off, most of all where the measured one is near zero.", "At Pd and Cu, a coarser mesh of k-points may change the gradient by up to a quarter, or by 0.04 × 10²¹ V/m² where it is small.", "Where the asymmetry is near 1, Vzz's sign and axis say little."]}, "run_times": {"this_property": ["Our DFT code, r²SCAN single point with electric field gradients (6 atoms, 4,332 k-points): 24 s on 16 vCPUs (Intel Xeon).", "Our DFT code, r²SCAN single point with electric field gradients on a coarser k-mesh as a check (6 atoms, 2,250 k-points): 68 s on 4 vCPUs (Intel Xeon).", "Our DFT code, r²SCAN single point (6 atoms, 972 k-points): 58 s on 4 vCPUs (AMD EPYC).", "Together these used 15 vCPU-minutes."]}}